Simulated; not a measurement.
{"formula": "Ca2PdGe3", "space_group": "P6/mmm", "property": "Bader charges", "method": {"name": "r²SCAN, with Bader's analysis of the density", "program": "our DFT code", "known_error": "In our tests on over 100 crystals, our DFT code's and VASP's mean charges of an element differed by 0.01 e in the median, and by about 0.3 e at most, in perchlorates, where our DFT code's match a calculation with all the electrons."}, "notes": ["Sites are numbered by element in the order of the structure's list, and are given only where an element's atoms differ by 0.05 e or more.", "A Bader charge is not an oxidation state: in a salt it's usually smaller, and in an alloy it also counts how the atoms share the space.", "Our own script averages the atoms' charges, and gives any maximum of the density on a bond between two like atoms of a non-metal or metalloid to those atoms.", "Electrons between the atoms, as in an electride, count as an atom's unless the density has a maximum there."], "values": {"mean_charges_e": {"Ca": 1.43, "Pd": -0.92, "Ge": -0.64}, "charges_of_unlike_sites_e": {"Ca1": 1.39, "Ca2": 1.44}, "mean_basin_volumes_Å3": {"Ca": 14.2, "Pd": 26.4, "Ge": 25.4}}, "structure": {"cell": {"a": 8.489, "c": 4.2}, "sites": [["Ca", "1a", 0, 0, 0], ["Ca", "3f", 0.5, 0, 0], ["Pd", "2d", "1/3", "2/3", 0.5], ["Ge", "6m", 0.1665, 0.333, 0.5]], "relaxed_in": "r²SCAN", "starting_structure": "a calculated one from the Open Quantum Materials Database"}, "ground_state": {"method": "r²SCAN", "program": "our DFT code", "energy_above_hull_meV_per_atom": 0, "magnetic_order": "none"}, "run_times": {"this_property": ["Our DFT code, r²SCAN single point with Bader charges (12 atoms, 432 k-points): 33 s on 4 vCPUs (AMD EPYC)."]}}